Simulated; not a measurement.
{"formula": "SrAu6Ga", "space_group": "R-3m", "property": "optical response and colour of a metal", "method": {"name": "r²SCAN", "program": "dft", "known_error": "In our tests on 21 metals, its reflectance near 633 nm missed the measured one by 4 percentage points in the median, but by 19 to 28 in copper, TiN and AuAl₂, and in an earlier test by 38 in VN."}, "notes": ["The spectrum is that of independent particles, without local fields or spin–orbit coupling. The free electrons' damping isn't calculated, but taken as 0.1 eV. The transitions between bands are smeared by 0.1 eV, and their lifetimes, which would smooth peaks and dips, are left out.", "A reflectance is a flat surface's at normal incidence, and the colour is that of its mirror reflection in daylight. They and ε are means over polarisations. The film is free-standing and has that mean ε, and the sunlight is AM1.5G. The sphere is far smaller than the wavelength, and a value for a range is a mean over photon energy.", "r²SCAN puts the filled d bands of Au too high, so any transitions from them begin too low, in a true metal by some tenths of an eV.", "The lowest plasmon is taken as the first energy at which ε₁ rises through zero with an ε₂ under 2, or under 5 if that zero is sharp. The strongest peak of energy loss can lie far higher. Over 8 eV ε₁ often grazes zero, so the plasmon can be many eV wide, and another zero could have counted. Its energy hasn't been tested against measurement."], "values": {"unscreened_plasma_energy_of_free_electrons_eV": 4.21, "least_unscreened_plasma_energy_over_polarisations_eV": 2.06, "polarisation_of_plasmon_and_onset": "across c", "lowest_plasmon_eV": 9.63, "interband_onset_eV": null, "reflectance_percent": {"450 nm": 60, "550 nm": 65, "633 nm": 65, "650 nm": 66}, "permittivity_at_633_nm": {"ε1": -8.0, "ε2": 17}, "interband_ε2": {"0.5 eV": 68, "0.75 eV": 62, "1 eV": 35, "1.25 eV": 26, "1.5 eV": 28, "2 eV": 17, "3 eV": 7.8, "5 eV": 4.6}, "plasmonic_quality_−ε1/ε2_at_633_nm": 0.46, "colour_CIELAB": {"L*": 84, "a*": -2, "b*": 4, "C*": 4}, "sunlight_absorbed_by_an_opaque_piece_percent": 36, "daylight_through_a_10_nm_film_percent": 26, "width_of_hyperbolic_range_eV": 0.0, "absorption_of_a_small_sphere_in_water_um2_per_um3": {"400 to 700 nm": 20, "700 to 1350 nm": 4.1}, "mean_interband_ε2_from_800_to_2500_nm": 43}, "structure": {"cell": {"a": 6.944, "c": 12.611}, "sites": [["Sr", "3a", 0, 0, 0], ["Au", "18h", 0.1313, 0.8687, 0.2275], ["Ga", "3b", 0, 0, 0.5]], "relaxed_in": "r²SCAN", "starting_structure": "a calculated one from the Alexandria database"}, "ground_state": {"method": "r²SCAN", "program": "dft", "energy_above_hull_meV_per_atom": 60, "magnetic_order": "none"}, "notes_on_the_results": {"notes": ["The free electrons' plasma energy is 4.21 eV (4.9 across c and 2.1 along c). The plasmon is given for light polarised across c, where the crystal conducts best. That polarisation's ε₁ first rises through zero at 7.18 eV, but with an ε₂ of 2.8 that is too damped to count as a plasmon. With such a loss a zero counts only if its width is under a fifth of its energy, and this one's width is 3.62 eV. The lowest zero that is sharp, or has little loss, is the plasmon at 9.63 eV.", "Up to 8 eV, the mean ε₂ of the transitions between bands has a local peak of 73 at 0.6 eV. For light polarised across c, the ε₂ of the transitions between bands is already over 1 at 0.3 eV, the lowest energy that is looked at, so no onset is given. A clear window, in which it stays under 1 just above the plasmon, is looked for only where the plasmon lies under 5 eV.", "At 633 nm, by axis, ε is −16 + 16i across c and 8.6 + 20i along c. Depending on the polarisation, it reflects 73% across c and 49% along c, a contrast of 24 points.", "The absorption of a small sphere of it in water has no strong, clear peak between 0.5 and 5 eV, but rises to 90 μm² per μm³ by 5 eV. The sphere's plasmon needs ε₁ near −3.5 and a small ε₂.", "From 1.01 eV to 2.44 eV, ε₁ is negative for one polarisation and positive for another, and that is the widest of several such stretches. But to count as hyperbolic it has to be larger in size than ε₂ in both, and no such range is 0.05 eV wide. Within that stretch it comes nearest at 1.11 eV, where ε is −24 + 39i across c and 6.4 + 10i along c."]}, "run_times": {"this_property": ["r²SCAN single point with independent-particle optics (8 atoms, 400 k-points, 125 bands, k·p interpolation between the k-points): 85 s on 4 vCPUs (AMD EPYC)."]}}